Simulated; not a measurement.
{"formula": "CsMgF3", "space_group": "Pm-3m", "property": "infrared spectrum", "method": {"name": "r²SCAN, from the harmonic vibrations at Γ and the Born charges", "program": "dft", "known_error": "In our tests of r²SCAN on 200 measured infrared and Raman lines of 41 crystals, half of the frequencies were within 1.6% and nine in ten within 7%, soft ones worst, but no intensity was compared with a measurement."}, "notes": ["By symmetry, the optical modes are 3T1u, seen in infrared spectra alone; and T2u, seen in neither.", "Only a few kinds of bond are examined in naming a mode's motion, so it may also stretch others.", "The lines are at their harmonic, transverse frequencies. Stability away from Γ wasn't calculated. Intensities are areas, averaged over directions and for a mole of the formula as it's written. A relative one has the largest as 100, and is null where symmetry forbids the line. Only the main shares of the kinetic energy are given.", "The remaining notes are on the crystal's structure and ground state.", "A real form can lie above another if it is made at high pressure or temperature. DFT can also misrank two forms, as r²SCAN puts rutile above anatase, and hcp Co above bcc.", "The gap of a halide in r²SCAN is typically 25 to 35% too narrow, by our tests."], "caution": "The crystal's structure or ground state is in some doubt; see the notes after the results.", "values": {"infrared_active_lines": 3, "strongest_line_cm-1": 267, "its_intensity_km_per_mol": 1161, "total_intensity_km_per_mol": 1270, "highest_polar_longitudinal_frequency_cm-1": 436, "lines": [{"frequency_cm-1": 158, "symmetry": "T1u", "relative_intensity": 9, "raman_active": false, "kinetic_energy": "F 44%, Cs 37%, Mg 19%"}, {"frequency_cm-1": 230, "symmetry": "T2u", "relative_intensity": null, "raman_active": false, "kinetic_energy": "F 100%"}, {"frequency_cm-1": 267, "symmetry": "T1u", "relative_intensity": 100, "raman_active": false, "kinetic_energy": "Mg 69%, F 31%", "motion": "stretches Mg–F"}, {"frequency_cm-1": 303, "symmetry": "T1u", "relative_intensity": 0, "raman_active": false, "kinetic_energy": "F 99%", "motion": "stretches Mg–F"}]}, "structure": {"cell": {"a": 4.193}, "sites": [["Cs", "1a", 0, 0, 0], ["Mg", "1b", 0.5, 0.5, 0.5], ["F", "3c", 0, 0.5, 0.5]], "relaxed_in": "r²SCAN", "starting_structure": "a calculated one from the Materials Project"}, "ground_state": {"method": "r²SCAN", "program": "dft", "energy_above_hull_meV_per_atom": 48, "magnetic_order": "none"}, "notes_on_the_results": {"notes": ["The Born charges, as means over directions and each element's atoms, are 1.42 for Cs, 2.17 for Mg and −1.19 for F. A flat surface's strongest phonon polariton, at which the permittivity is −1, lies at 393 cm⁻¹.", "The remaining notes are on the crystal's structure and ground state.", "Another structure of this formula, one from Alexandria in space group R-3m, lies 47 meV per atom below the crystal."]}, "run_times": {"this_property": ["r²SCAN DFPT Γ-point phonons, permittivity and Born charges with their ground state (5 atoms, 128 k-points, further k-points of its own for the field's response): 18 s on 4 vCPUs (AMD EPYC)."]}}